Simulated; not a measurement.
{"formula": "Cs3LiTh2S6", "space_group": "C2/m", "property": "spin–orbit splittings at the band edges", "method": {"name": "r²SCAN with spin–orbit coupling", "program": "dft", "known_error": "In our tests on 11 semiconductors with no atom heavier than tellurium, r²SCAN's split-off energies were typically 5% under the measured ones (in Carrier and Wei, arXiv:cond-mat/0403409), while its gaps are usually too narrow, and its spin splittings have had only one test against measurement (Sakano et al., arXiv:1205.3005)."}, "notes": ["The bands, and so the gap, were made self-consistent with spin–orbit coupling, with no atom moved.", "The crystal has an inversion, which with time reversal keeps every level twofold, so no band's spins are split.", "Coordinates of k are in the reciprocal axes of the conventional cell.", "The remaining notes are on the crystal's structure and ground state.", "The gap in r²SCAN+rVV10 is typically 20 to 30% too narrow, by our tests."], "structure": {"cell": {"a": 7.232, "b": 12.577, "c": 8.361, "beta": 106.46}, "sites": [["Cs", "2a", 0, 0, 0], ["Cs", "4g", 0, 0.3427, 0], ["Li", "2d", 0, 0.5, 0.5], ["Th", "4h", 0, 0.167, 0.5], ["S", "4i", 0.2164, 0, 0.6817], ["S", "8j", 0.2373, 0.3248, 0.6894]], "relaxed_in": "r²SCAN+rVV10", "starting_structure": "a calculated one from the Alexandria database"}, "values": {"r²SCAN_gap_without_the_coupling_eV": 3.05, "r²SCAN_gap_with_the_coupling_eV": 3.02, "valence_top_at": "zone-boundary point k = (0.5, 0.5, 0)", "conduction_bottom_at": "zone-boundary point k = (0.5, 0.5, −0.5)", "valence_spin_splitting_meV": 0, "valence_spin_splitting_coefficient_α_eV_Å": 0, "conduction_spin_splitting_meV": 0, "conduction_spin_splitting_coefficient_α_eV_Å": 0}, "ground_state": {"method": "r²SCAN+rVV10", "program": "dft", "energy_above_hull_meV_per_atom": 27, "magnetic_order": "none"}, "notes_on_the_results": {"notes": ["Without the coupling, neither edge is a threefold level that lies clear of the other bands, so no split-off energy is given."]}, "run_times": {"this_property": ["r²SCAN single point, 2 runs (12 atoms): 14 s (30 k-points) and 28 s (100 k-points) on 4 vCPUs (Intel Xeon).", "r²SCAN single point with band energies, 3 runs (12 atoms, 30 k-points): from 12 s (bands at 59 k-points) to 13 s (bands at 78 k-points) on 16 vCPUs (Intel Xeon), summing to 37 s.", "r²SCAN single point with band energies (12 atoms, 30 k-points, bands at 17 k-points): 19 s on 4 vCPUs (Intel Xeon).", "r²SCAN+SOC single point with band energies (12 atoms, 30 k-points, with a search for the band edges over many further k-points): 21 s on 16 vCPUs (Intel Xeon).", "Together these used 20 vCPU-minutes."]}}